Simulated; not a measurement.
{"title": "First ligand exchange, on AlN(10-10), with one NH₂ on each top Al and one H on each top N: AlMe₂Cl monomer binds at N–H and loses Me as CH₄", "sort": "first ligand exchange", "process": "Steps of this sort occur in a precursor's half-cycle of atomic layer deposition. These molecules and this surface are one of many combinations that were calculated for comparison, and need not be a working process.", "equation": "N–H* + AlMe₂Cl → N–AlMeCl* + CH₄", "notation": "A star marks what is bound to the surface. Me is methyl. AlMe₂Cl arrives as a monomer. Such compounds can form dimers or chains, and the energies leave out what it takes to part those.", "surface": "AlN(10-10), with one NH₂ on each top Al and one H on each top N", "molecules": ["AlMe₂Cl, chlorodimethylaluminium (DMAC)", "CH₄, methane"], "series": [{"series": "on several surfaces: AlMe₂Cl monomer binds at X–H and loses Me as CH₄", "what_changes": "the surface", "here": "AlN(10-10), with one NH₂ on each top Al and one H on each top N"}, {"series": "on AlN(10-10), with one NH₂ on each top Al and one H on each top N: a precursor of Al binds at N–H and loses Me as CH₄", "what_changes": "the rest of the precursor", "here": "AlMe₂Cl monomer"}, {"series": "on AlN(10-10), with one NH₂ on each top Al and one H on each top N: AlMe₂Cl monomer loses one Me after another, the first as it arrives from the gas", "what_changes": "the number of ligands already lost", "here": 0}], "method": {"slab": "The slab was cut from the bulk crystal, with 4 bilayers and the same ending on its back. That and the lowest 2 bilayers are held. The best arrangements from annealing with the learned potential PET-MAD-S were at most 0.01 eV lower in DFT. The cell has r²SCAN+rVV10's own lattice constants. For this record DFT relaxed all but the 72 held atoms of the slab's 144 (Al₄₈N₆₀H₃₆), in a periodic cell of 10.56 by 9.95 Å at 118° (0.93 nm²) that is 30 Å high.", "dft": "Plane-wave PAW DFT in our DFT code, with a cutoff of 510 eV (around which the plane waves fade out), the Γ point alone, Gaussian smearing of 0.01 eV and a dipole correction. Each gas is one molecule in a box, at the same cutoff. Structures were converged on r²SCAN+rVV10's own forces, to 0.03 eV/Å unless a doubt says otherwise, by our optimiser, in which a learned potential only chooses the next point. Each energy is then a single point with a search for lower electronic states, magnetic ones included. The values in HSE06-D3(BJ), rev-vdW-DF2, RPBE and ωB97M-V are such single points on r²SCAN+rVV10's structures, and not those methods' own minima or saddles. RPBE has no dispersion term, so can put a state that dispersion binds, as it does a large adsorbed molecule, far too high.", "search": "Paths were searched with the potential PET-MAD (PET-MAD-S 1.6, learned from r²SCAN without spin), with D3(BJ) added. From 28 choices of reacting atoms it relaxed 224 poses with the bonds half made, tried to climb from 32 of them to saddles, and drove the bonds from 20 other starts, and found 33 paths, repeats included. The choices were of these sorts: at an NH₂ bonded to one Al, with that group's own hydrogen; at an NH bonded to three Al, with that group's own hydrogen; at an NH₂ bonded to one Al, with the proton of a neighbour, an NH₂ bonded to one Al; at an NH bonded to three Al, with the proton of a neighbour, an NH₂ bonded to one Al; at an NH₂ bonded to one Al, with the proton of a neighbour, an NH bonded to three Al; at an NH bonded to three Al, with the proton of a neighbour, an NH bonded to three Al; at an NH bonded to three Al, with that group's own hydrogen, from a start that also touches an NH₂ bonded to one Al; at an NH₂ bonded to one Al, with that group's own hydrogen, from a start that also touches an NH bonded to three Al; and 2 more. A second learned potential made 184 further searches for saddles and relaxed 200 poses of the adsorbed gas. The path that is given began as the second potential's proposal. 10 of the lowest paths were then tried in DFT. The record gives one that runs downhill from the gas if there is one, and otherwise the lowest, preferring those without side reactions. Each saddle has a negative curvature in DFT, and was followed down on both sides. A lower path, or another reaction altogether, may exist. Any barrier between the gas and the path's start wasn't searched for in DFT.", "zero_point_terms": "They are harmonic, from the vibrations of 18 atoms at and around the reacting bonds, with all the others held. Each is for r²SCAN+rVV10's own states, and needn't suit a method whose value is between others.", "warnings": "The optimiser's points go through the program's interface for dynamics, which can warn of a trajectory's energy whenever the search jumps to an unrelated structure. A real change of electronic state at a given structure shows against its single point, and is then listed as a doubt."}, "known_errors": ["This sort of step missed our check against measurements. Against 4 measured apparent activation energies, of silanes with silica's OH and of water with Al–CH₃, with zero-point terms added, r²SCAN+rVV10 was off by 0.27 eV on average (31% of their mean size), and too low in 2. On the same structures the error was 0.26 eV (30%) in HSE06-D3(BJ), 0.28 eV (33%) in rev-vdW-DF2, 0.48 eV (56%) in RPBE. Of 5 differences over 0.3 eV between those cases, r²SCAN+rVV10 had the right sign in 3, and was off by 0.45 eV (55%) on average. One reference was measured in supercritical CO₂, and one is our slope through two measured rates. No barrier of a metal precursor, or on a nitride, was checked. As a rough test of energies, one molecule's ligand exchanges in r²SCAN+rVV10 released this share of a whole cycle's measured heat, which includes the film's condensation: 72% for Al₂O₃.", "In 97 random steps of this kind, searched with one potential, a second search with twice the tries found a path more than 0.1 eV lower, or one with no barrier, in 16, where barriers averaged 0.9 eV. Three slower ones hadn't ended, and neither search can find a mechanism that wasn't among its routes.", "On our structures, mostly of non-metals, VASP's single points repeated 133 of r²SCAN+rVV10's barriers to 0.008 eV on average (1% of their mean size), and 159 reaction energies to 0.012 eV (1%). A finer k-mesh moved such values by under 0.01 eV on average (under 1%), and by 0.17 eV at most.", "Energies are electronic ones, extrapolated to no smearing, with no zero-point, thermal or entropy terms and no spin–orbit coupling. They hold for this slab and coverage, and the slab's size wasn't varied for this case."], "reacting_bonds": {"site_and_mechanism": "at an NH₂ bonded to one Al, with the proton of a neighbour, an NH₂ bonded to one Al", "bonds_to_form": ["H111–C146", "Al145–N103"], "bonds_to_break": ["N109–H111", "Al145–C146"], "pairs_that_the_search_drew_together": ["H104–N109"], "bonds_free_to_break_or_stay": ["N103–H104"]}, "outcome": "Two saddles were found on the path.", "values": [{"quantity": "barrier", "definition": "The energy of saddle 2 less that of the path's start. It's the path's largest rise from a minimum to a later saddle.", "eV": {"r²SCAN+rVV10": 1.24, "HSE06-D3(BJ)": 1.32, "rev-vdW-DF2": 1.2, "RPBE": 1.12, "ωB97M-V": 1.44}, "agreement": "The slab's 4 methods with dispersion span 0.24 eV, or 19% of r²SCAN+rVV10's value.", "zero_point_term_to_add_eV": {"r²SCAN+rVV10": -0.1}}, {"quantity": "saddle's energy from the gas", "definition": "The energy of saddle 2 less that of the reactants apart. It's negative where the saddle lies below the gas's level.", "eV": {"r²SCAN+rVV10": -0.58, "HSE06-D3(BJ)": -0.61, "rev-vdW-DF2": -0.38, "RPBE": 0.59, "ωB97M-V": -0.37}, "agreement": "The slab's 4 methods with dispersion agree on the sign, and span 0.24 eV, or 41% of r²SCAN+rVV10's value. RPBE, without dispersion, has the opposite sign to r²SCAN+rVV10.", "zero_point_term_to_add_eV": {"r²SCAN+rVV10": -0.02}}, {"quantity": "reverse barrier", "definition": "The energy of saddle 2 less that of the path's end. It's the largest such rise on the way back from the path's end.", "eV": {"r²SCAN+rVV10": 2.18, "HSE06-D3(BJ)": 2.24, "rev-vdW-DF2": 2.15, "RPBE": 2.33, "ωB97M-V": 2.37}, "agreement": "The slab's 4 methods with dispersion span 0.22 eV, or 10% of r²SCAN+rVV10's value.", "zero_point_term_to_add_eV": {"r²SCAN+rVV10": -0.1}}, {"quantity": "adsorption energy", "definition": "The energy of the path's start less that of the reactants apart. It's negative where the gas binds, before it reacts. Only places near the reacting sites were searched.", "eV": {"r²SCAN+rVV10": -1.82, "HSE06-D3(BJ)": -1.93, "rev-vdW-DF2": -1.58, "RPBE": -0.53, "ωB97M-V": -1.81}, "agreement": "The slab's 4 methods with dispersion agree on the sign, and span 0.35 eV, or 19% of r²SCAN+rVV10's value. RPBE, without dispersion, has the same sign as r²SCAN+rVV10.", "zero_point_term_to_add_eV": {"r²SCAN+rVV10": 0.08}}, {"quantity": "reaction energy", "definition": "The energy of the products apart less that of the reactants apart. It's negative where the step releases energy. The surface after was relaxed from this path's end, and may not be in its lowest form.", "eV": {"r²SCAN+rVV10": -2.64, "HSE06-D3(BJ)": -2.73, "rev-vdW-DF2": -2.42, "RPBE": -1.8, "ωB97M-V": -2.62}, "agreement": "The slab's 4 methods with dispersion agree on the sign, and span 0.31 eV, or 12% of r²SCAN+rVV10's value. RPBE, without dispersion, has the same sign as r²SCAN+rVV10.", "zero_point_term_to_add_eV": {"r²SCAN+rVV10": 0.04}}, {"quantity": "reaction energy to the lowest product found", "definition": "The same equation's energy, to the lowest product of a separate search over sites and conformers, which a learned potential proposed and DFT relaxed. No path to that product was calculated. This case's series take this value. Its route or site, before it relaxed: at an NH bonded to three Al, with that group's own hydrogen. In it N94 is bonded to Al75, Al77, Al88 and Al145; Al145 is bonded to N94, N103, C150 and Cl154. It's the lower of the two in r²SCAN+rVV10, but in RPBE the product of the plain reaction energy lies lower.", "eV": {"r²SCAN+rVV10": -2.87, "HSE06-D3(BJ)": -3.02, "rev-vdW-DF2": -2.61, "RPBE": -1.65, "ωB97M-V": -2.87}, "agreement": "The slab's 4 methods with dispersion agree on the sign, and span 0.41 eV, or 14% of r²SCAN+rVV10's value. RPBE, without dispersion, has the same sign as r²SCAN+rVV10."}, {"quantity": "reaction energy before anything leaves", "definition": "The energy of the path's end less that of the reactants apart.", "eV": {"r²SCAN+rVV10": -2.76, "HSE06-D3(BJ)": -2.86, "rev-vdW-DF2": -2.53, "RPBE": -1.74, "ωB97M-V": -2.74}, "agreement": "The slab's 4 methods with dispersion agree on the sign, and span 0.33 eV, or 12% of r²SCAN+rVV10's value. RPBE, without dispersion, has the same sign as r²SCAN+rVV10.", "zero_point_term_to_add_eV": {"r²SCAN+rVV10": 0.08}}, {"quantity": "desorption energy of what leaves", "definition": "The energy of the products apart less that of the path's end. It includes the surface's relaxation afterwards, and no barrier to it was searched for.", "eV": {"r²SCAN+rVV10": 0.12, "HSE06-D3(BJ)": 0.13, "rev-vdW-DF2": 0.11, "RPBE": -0.07, "ωB97M-V": 0.12}, "agreement": "The slab's 4 methods with dispersion agree on the sign, and span 0.02 eV, or 17% of r²SCAN+rVV10's value. RPBE, without dispersion, has the opposite sign to r²SCAN+rVV10.", "zero_point_term_to_add_eV": {"r²SCAN+rVV10": -0.03}}], "rate_constants": {"about": "log₁₀ of rates in s⁻¹ over one saddle at one site, by harmonic transition-state theory. Each takes its method's energies, and r²SCAN+rVV10's quantum vibrations of the atoms that the zero-point terms cover, with those under 50 cm⁻¹ raised to that. The spread is that of the methods with dispersion. It isn't the whole error, since tunnelling, other paths, anharmonic motion and the other atoms' entropy are left out. None is given where a barrier is too low for the theory, or from a molecule that the method binds by under 3kT. They haven't been checked against measurements, and aren't rates of growth or etching.", "tables": [{"of": "From the gas over saddle 2. It's for a free site and an ideal gas at 1 Torr, and holds while adsorbed molecules mostly desorb again. None is given where they would mostly fill the site.", "rates": [{"celsius": 300, "log10_per_second": {"r²SCAN+rVV10": null, "HSE06-D3(BJ)": null, "rev-vdW-DF2": 2.2, "RPBE": -6.3, "ωB97M-V": null}}, {"celsius": 400, "log10_per_second": {"r²SCAN+rVV10": 3.3, "HSE06-D3(BJ)": 3.6, "rev-vdW-DF2": 1.8, "RPBE": -5.5, "ωB97M-V": 1.7}, "spread_in_decades": 1.9}]}, {"of": "From the path's start over saddle 2. The molecule can desorb instead, so this doesn't rank gases by how readily they react.", "rates": [{"celsius": 100, "log10_per_second": {"r²SCAN+rVV10": -2.7, "HSE06-D3(BJ)": -3.7, "rev-vdW-DF2": -2.2, "RPBE": -1.0, "ωB97M-V": -5.4}, "spread_in_decades": 3.2}, {"celsius": 200, "log10_per_second": {"r²SCAN+rVV10": 0.6, "HSE06-D3(BJ)": -0.2, "rev-vdW-DF2": 1.0, "RPBE": 1.9, "ωB97M-V": -1.5}, "spread_in_decades": 2.5}, {"celsius": 300, "log10_per_second": {"r²SCAN+rVV10": 2.7, "HSE06-D3(BJ)": 2.1, "rev-vdW-DF2": 3.1, "RPBE": 3.8, "ωB97M-V": 1.0}, "spread_in_decades": 2.1}, {"celsius": 400, "log10_per_second": {"r²SCAN+rVV10": 4.2, "HSE06-D3(BJ)": 3.7, "rev-vdW-DF2": 4.5, "RPBE": 5.1, "ωB97M-V": 2.8}, "spread_in_decades": 1.7}]}]}, "notes": ["Where two minima follow each other on the path, the saddle between them wasn't located. They can differ in conformation or in bonding."], "states": {"about": "All of these are r²SCAN+rVV10's, unless a key names another method. An atom's number is its place in the cell, and a bonded neighbour is any atom within about 1.3 times the sum of the covalent radii, which at a saddle can be a mere contact. Energies count from the surface before the step, with any arriving gas far away. An imaginary wavenumber is from DFT's curvature along a direction that the optimiser's model gave, so its size is a lower limit. Stiff vibrations are the harmonic ones above 1300 cm⁻¹, of the atoms around the reacting bonds alone. A slab's gap and edges are those of the whole thin slab at its k-points, surface states and underside included, so they aren't the material's own. Where a molecule has no bound empty level, its LUMO is a state of its box. The dipole is the whole cell's, and is positive where its positive end is on top.", "in_order": [{"state": "the surface before the step", "is": "a minimum", "lengths_Å": {"N109–H111": 1.01, "H104–N109": 2.24, "N103–H104": 1.01}, "stiff_vibrations_per_cm": [1570, 1587, 3472, 3483, 3580, 3585], "bonded_neighbours_Å": {"N103": "H105 1.01, H104 1.01, Al87 1.83", "H104": "N103 1.01", "N109": "H111 1.01, H110 1.01, Al89 1.83", "H111": "N109 1.01"}, "bader_charges_e": {"N103": -1.55, "H104": 0.38, "N109": -1.55, "H111": 0.35}, "gap_eV": {"r²SCAN+rVV10": 4.15, "HSE06-D3(BJ)": 4.92}, "band_edges_from_the_vacuum_eV": {"r²SCAN+rVV10": {"highest_filled": -5.27, "lowest_empty": -1.12}, "HSE06-D3(BJ)": {"highest_filled": -5.92, "lowest_empty": -1.0}}, "dipole_e_Å": 0.0}, {"state": "the arriving gas", "is": "a molecule of AlC₂H₆Cl", "lengths_Å": {"Al145–C146": 1.94}, "bonded_neighbours_Å": {"Al145": "C150 1.94, C146 1.94, Cl154 2.11", "C146": "H149 1.09, H148 1.09, H147 1.09, Al145 1.94"}, "bader_charges_e": {"Al145": 2.36, "C146": -0.77}, "homo_lumo_gap_eV": {"r²SCAN+rVV10": 5.82, "HSE06-D3(BJ)": 6.49}}, {"state": "the path's start", "is": "a minimum", "energy_eV": -1.82, "lengths_Å": {"H111–C146": 4.21, "Al145–N103": 1.98, "N109–H111": 1.01, "Al145–C146": 1.95, "H104–N109": 1.96, "N103–H104": 1.05}, "bonded_neighbours_Å": {"N103": "H105 1.02, H104 1.05, Al87 1.91, Al145 1.98", "H104": "N103 1.05", "N109": "H110 1.01, H111 1.01, Al89 1.82", "H111": "N109 1.01", "Al145": "C146 1.95, C150 1.97, N103 1.98, Cl154 2.22", "C146": "H147 1.09, H149 1.09, H148 1.10, Al145 1.95"}, "bader_charges_e": {"N103": -1.68, "H104": 0.43, "N109": -1.54, "H111": 0.36, "Al145": 2.42, "C146": -0.72, "sum over the atoms from the gas": 0.0}, "gap_eV": {"r²SCAN+rVV10": 4.05, "HSE06-D3(BJ)": 4.8}, "dipole_e_Å": -0.52}, {"state": "saddle 1", "is": "a saddle", "energy_eV": -1.48, "lengths_Å": {"H111–C146": 3.96, "Al145–N103": 1.91, "N109–H111": 1.02, "Al145–C146": 1.96, "H104–N109": 1.22, "N103–H104": 1.43}, "angles_deg": {"N109–H111–C146": 84, "Al145–C146–H111": 74, "C146–Al145–N103": 107, "H104–N103–Al145": 95}, "imaginary_wavenumber_per_cm": 716, "bonded_neighbours_Å": {"N103": "H105 1.02, Al87 1.86, Al145 1.91", "H104": "N109 1.22", "N109": "H111 1.02, H110 1.02, H104 1.22, Al89 1.89", "H111": "N109 1.02", "Al145": "N103 1.91, C146 1.96, C150 1.98, Cl154 2.26", "C146": "H147 1.09, H149 1.10, H148 1.10, Al145 1.96"}, "bader_charges_e": {"N103": -1.85, "H104": 0.49, "N109": -1.44, "H111": 0.38, "Al145": 2.43, "C146": -0.71}, "gap_eV": {"r²SCAN+rVV10": 3.87, "HSE06-D3(BJ)": 4.56}, "dipole_e_Å": -0.64}, {"state": "intermediate 1", "is": "a minimum", "energy_eV": -1.5, "lengths_Å": {"H111–C146": 4.04, "Al145–N103": 1.89, "N109–H111": 1.02, "Al145–C146": 1.96, "H104–N109": 1.09, "N103–H104": 1.72}}, {"state": "intermediate 2", "is": "a minimum", "energy_eV": -1.5, "lengths_Å": {"H111–C146": 3.29, "Al145–N103": 1.89, "N109–H111": 1.09, "Al145–C146": 1.96, "H104–N109": 1.02, "N103–H104": 3.22}}, {"state": "saddle 2", "is": "a saddle", "energy_eV": -0.58, "lengths_Å": {"H111–C146": 1.37, "Al145–N103": 1.8, "N109–H111": 1.38, "Al145–C146": 2.15, "H104–N109": 1.02, "N103–H104": 3.79}, "angles_deg": {"N109–H111–C146": 158, "Al145–C146–H111": 69, "C146–Al145–N103": 108, "H104–N103–Al145": 58}, "imaginary_wavenumber_per_cm": 1066, "bonded_neighbours_Å": {"N103": "H105 1.02, Al145 1.80, Al87 1.80", "H104": "N109 1.02", "N109": "H104 1.02, H110 1.02, Al89 1.89", "H111": "C146 1.37", "Al145": "N103 1.80, C150 1.96, C146 2.15, Cl154 2.21", "C146": "H147 1.09, H149 1.09, H148 1.10, H111 1.37, Al145 2.15"}, "bader_charges_e": {"N103": -1.95, "H104": 0.38, "N109": -1.41, "H111": 0.38, "Al145": 2.45, "C146": -0.6}, "gap_eV": {"r²SCAN+rVV10": 3.91, "HSE06-D3(BJ)": 4.65}, "dipole_e_Å": -0.35}, {"state": "the path's end", "is": "a minimum", "energy_eV": -2.76, "lengths_Å": {"H111–C146": 1.09, "Al145–N103": 1.81, "N109–H111": 3.92, "Al145–C146": 5.18, "H104–N109": 1.02, "N103–H104": 3.84}, "bonded_neighbours_Å": {"N103": "H105 1.02, Al87 1.81, Al145 1.81", "H104": "N109 1.02", "N109": "H110 1.02, H104 1.02, Al89 1.91, Al145 1.97", "H111": "C146 1.09", "Al145": "N103 1.81, N109 1.97, C150 1.96, Cl154 2.20", "C146": "H147 1.09, H148 1.09, H111 1.09, H149 1.09"}, "bader_charges_e": {"N103": -1.96, "H104": 0.41, "N109": -1.63, "H111": -0.02, "Al145": 2.46, "C146": 0.02}, "gap_eV": {"r²SCAN+rVV10": 3.93, "HSE06-D3(BJ)": 4.66}, "dipole_e_Å": -0.49, "other_bonds_since_the_reactants": "N109–Al145 formed"}, {"state": "the surface after the step", "is": "a minimum", "lengths_Å": {"Al145–N103": 1.81, "H104–N109": 1.02, "N103–H104": 3.84}, "bonded_neighbours_Å": {"N103": "H105 1.02, Al87 1.80, Al145 1.81", "H104": "N109 1.02", "N109": "H110 1.02, H104 1.02, Al89 1.91, Al145 1.97", "Al145": "N103 1.81, N109 1.97, C150 1.95, Cl154 2.20"}, "bader_charges_e": {"N103": -1.96, "H104": 0.41, "N109": -1.63, "Al145": 2.46}, "gap_eV": {"r²SCAN+rVV10": 3.93, "HSE06-D3(BJ)": 4.65}, "band_edges_from_the_vacuum_eV": {"r²SCAN+rVV10": {"highest_filled": -6.01, "lowest_empty": -2.08}, "HSE06-D3(BJ)": {"highest_filled": -6.64, "lowest_empty": -1.98}}, "dipole_e_Å": -0.51, "other_bonds_since_the_reactants": "N109–Al145 formed"}, {"state": "the leaving gas", "is": "a molecule of CH₄", "lengths_Å": {"H111–C146": 1.09}, "bonded_neighbours_Å": {"H111": "C146 1.09", "C146": "H148 1.09, H149 1.09, H111 1.09, H147 1.09"}, "bader_charges_e": {"H111": -0.01, "C146": 0.02}, "homo_lumo_gap_eV": {"r²SCAN+rVV10": 9.74, "HSE06-D3(BJ)": 10.18}}]}, "structures": {"about": "Positions in Å of the reacting groups and the atoms that hold them, with the vacuum along +z. The slab is periodic in its plane, so two bonded atoms may be printed a cell apart. The minima and saddles are r²SCAN+rVV10's.", "the path's start": "Al87 0.60 8.76 17.54; Al89 3.33 10.27 17.54; N103 0.87 8.54 19.42; H104 1.59 9.28 19.57; H105 0.00 8.92 19.81; N109 3.36 10.10 19.35; H110 3.78 9.36 19.90; H111 3.35 10.94 19.91; Al145 1.38 7.39 20.95; C146 1.08 8.53 22.51; H147 1.40 8.06 23.44; H148 0.02 8.78 22.65; H149 1.61 9.49 22.44; C150 0.60 5.58 20.98; H151 -0.41 5.53 21.39; H152 1.23 5.02 21.68; H153 0.60 4.99 20.06; Cl154 3.55 7.07 20.62", "saddle 1": "Al87 0.62 8.76 17.59; Al89 3.32 10.27 17.47; N103 1.02 8.59 19.39; H104 2.20 9.40 19.45; H105 0.32 9.18 19.85; N109 3.27 9.99 19.34; H110 3.92 9.37 19.83; H111 3.21 10.85 19.89; Al145 1.49 7.50 20.89; C146 1.25 8.61 22.50; H147 1.59 8.10 23.40; H148 0.19 8.87 22.66; H149 1.80 9.55 22.44; C150 0.74 5.67 20.97; H151 -0.28 5.65 21.38; H152 1.36 5.10 21.67; H153 0.70 5.08 20.05; Cl154 3.70 7.13 20.61", "saddle 2": "Al87 0.61 8.77 17.57; Al89 3.33 10.26 17.51; N103 0.76 8.41 19.33; H104 4.37 9.54 19.68; H105 -0.19 8.59 19.67; N109 3.63 10.18 19.37; H110 3.97 11.10 19.63; H111 2.71 10.03 20.39; Al145 1.66 8.30 20.89; C146 2.07 10.30 21.57; H147 2.82 10.31 22.36; H148 1.10 10.09 22.05; H149 1.94 11.32 21.19; C150 0.71 7.47 22.39; H151 -0.29 7.91 22.54; H152 1.24 7.57 23.33; H153 0.56 6.40 22.22; Cl154 3.60 7.27 20.65", "the path's end": "Al87 0.61 8.78 17.57; Al89 3.33 10.25 17.49; N103 0.95 8.48 19.32; H104 4.55 9.78 19.59; H105 0.10 8.60 19.87; N109 3.57 9.99 19.37; H110 3.43 10.91 19.79; H111 2.76 13.05 21.68; Al145 2.35 8.85 20.41; C146 2.29 13.59 22.50; H147 2.70 13.26 23.45; H148 1.22 13.39 22.48; H149 2.45 14.66 22.38; C150 1.98 9.72 22.12; H151 1.36 10.62 22.02; H152 2.90 10.03 22.64; H153 1.45 9.05 22.80; Cl154 3.66 7.10 20.67"}, "run_times": ["search for the step's paths with the learned potential PET-MAD and D3(BJ) (154 atoms): 5,655 s on 16 vCPUs (AMD EPYC).", "first guesses at the step's saddles with the learned potential PET-MAD and D3(BJ) (154 atoms): 366 s on 16 vCPUs (Intel Xeon).", "searches for saddles and their ends with a learned potential, and not DFT, 3 runs (154 atoms): 45 to 263 s each on one shared H100.", "turning groups about their bonds, with no energies: 2 s on 4 vCPUs (AMD EPYC).", "relaxations with a learned potential, and not DFT, 2 runs (149 to 154 atoms): 37 to 55 s each on one shared H100.", "checks of the proposed structures with the learned potential PET-MAD and D3(BJ), 2 runs (154 atoms): 39 to 371 s each on 8 vCPUs (Intel Xeon).", "r²SCAN+rVV10 relaxation in our DFT code, with the learned potential PET-MAD choosing the steps, 11 runs (144 to 154 atoms): 30 to 100 s each on 16 vCPUs (AMD EPYC, Intel Xeon).", "r²SCAN+rVV10 single point in our DFT code, with a search for lower electronic states, 17 runs (144 to 154 atoms): 32 to 59 s each on 16 vCPUs (AMD EPYC).", "r²SCAN+rVV10 relaxation of a molecule in our DFT code, with the learned potential PET-MAD choosing the steps, 3 runs (5 to 10 atoms): 19 to 25 s each on 8 vCPUs (AMD EPYC, Intel Xeon).", "r²SCAN+rVV10 single point of a molecule in our DFT code, with a search for lower electronic states, 3 runs (5 to 10 atoms): 23 to 33 s each on 8 vCPUs (AMD EPYC, Intel Xeon).", "r²SCAN+rVV10 search for saddles and their ends in our DFT code, with the learned potential PET-MAD choosing the steps, 3 runs (154 atoms): 478 to 1,533 s each on 16 vCPUs (AMD EPYC).", "search for the lowest product with the learned potential PET-MAD and D3(BJ) (154 atoms): 396 s on 16 vCPUs (Intel Xeon).", "rev-vdW-DF2 single point in our DFT code, with a search for lower electronic states, 2 runs (144 to 149 atoms): 29 to 37 s each on 16 vCPUs (AMD EPYC).", "RPBE single point in our DFT code, with a search for lower electronic states, 2 runs (144 to 149 atoms): 17 to 20 s each on 16 vCPUs (AMD EPYC).", "HSE06-D3(BJ) single point in our DFT code, with a search for lower electronic states, 2 runs (144 to 149 atoms): 16 to 22 s each on one H200.", "ωB97M-V single point in our DFT code, with a search for lower electronic states, 2 runs (144 to 149 atoms): 23 to 24 s each on one H200.", "rev-vdW-DF2 single point of a molecule in our DFT code, with a search for lower electronic states, 2 runs (5 to 10 atoms): 10 to 29 s each on 8 vCPUs (AMD EPYC, Intel Xeon).", "RPBE single point of a molecule in our DFT code, with a search for lower electronic states, 2 runs (5 to 10 atoms): 6 to 15 s each on 8 vCPUs (AMD EPYC, Intel Xeon).", "HSE06-D3(BJ) single point of a molecule in our DFT code, with a search for lower electronic states, 2 runs (5 to 10 atoms): 19 to 23 s each on 8 vCPUs (AMD EPYC, Intel Xeon).", "ωB97M-V single point of a molecule in our DFT code, with a search for lower electronic states, 2 runs (5 to 10 atoms): 47 to 56 s each on 8 vCPUs (AMD EPYC, Intel Xeon).", "rev-vdW-DF2 single points on 5 structures in our DFT code, with a search for lower electronic states (154 atoms): 273 s on 16 vCPUs (AMD EPYC).", "RPBE single points on 5 structures in our DFT code, with a search for lower electronic states (154 atoms): 131 s on 16 vCPUs (Intel Xeon).", "HSE06-D3(BJ) single points on 5 structures in our DFT code, with a search for lower electronic states (154 atoms): 54 s on one H200.", "ωB97M-V single points on 5 structures in our DFT code, with a search for lower electronic states (154 atoms): 114 s on one H200.", "r²SCAN+rVV10 force constants by finite differences in our DFT code, 6 runs (144 to 154 atoms): 197 to 1,071 s each on 16 vCPUs (AMD EPYC, Intel Xeon).", "r²SCAN+rVV10 force constants by finite differences in our DFT code, 2 runs (5 to 10 atoms): 86 to 357 s each on 8 vCPUs (Intel Xeon)."]}